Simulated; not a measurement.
{"formula": "FePt2", "space_group": "P-62m", "property": "magnetocrystalline anisotropy and orbital moments", "method": {"name": "r²SCAN with spin–orbit coupling, in the projected form, by second variation, summed by tetrahedra, without the spins' canting", "program": "dft", "known_error": "On 20 ferromagnetic metals in our tests, given their measured structures and orders, it had the measured easy direction for 16 and the anisotropy constant within a factor of two for 10, but another order can reverse its sign. r²SCAN has no unique form for spins that can tilt. On 60 random magnets with small cells, in the DFT code but with smearing, older PAW data and coarser k-meshes, the spin–orbit part in its multicollinear form, which we trust less, differed from the projected form's by a median of 21%, and had the other sign for 6."}, "notes": ["With so heavy an element, second variation can be a third off a self-consistent result.", "The anisotropy is for 0 K, and includes the dipolar energy. We haven't tested the orbital moments against measurements.", "An element's sites are numbered as they come in the structure.", "The remaining notes are on the crystal's structure and ground state.", "r²SCAN puts the magnetic metals Cr, Fe and Co too low in energy beside many of their compounds, so one that has been made can seem unstable, most of all where that element is among its competing phases.", "r²SCAN can give a metal moments that are too large, or that the real one lacks, and can choose the wrong order."], "caution": "The crystal's structure or ground state is in some doubt; see the notes after the results.", "values": {"anisotropy_constant_MJ_per_m3": -2.2, "anisotropy_energy_meV_per_magnetic_atom": -0.6, "easy_plane_at_right_angles_to": "c", "direction_is_clear_of_the_k_point_error": true, "field_that_turns_it_out_of_the_plane_T": 5.2, "spin_magnetisation_T": 1.06, "orbital_moments_μB": {"spins along c": {"Fe1": 0.023, "Fe2": 0.04, "Pt1": 0.089, "Pt2": 0.1}, "spins along a": {"Fe1": 0.103, "Fe2": 0.089, "Pt1": 0.059, "Pt2": 0.065}}}, "structure": {"cell": {"a": 7.39, "c": 2.751}, "sites": [["Fe", "1a", 0, 0, 0], ["Fe", "2d", "1/3", "2/3", 0.5], ["Pt", "3f", 0.366, 0, 0], ["Pt", "3g", 0.7031, 0, 0.5]], "relaxed_in": "r²SCAN", "starting_structure": "a calculated one from the Alexandria database"}, "ground_state": {"method": "r²SCAN", "program": "dft", "energy_above_hull_meV_per_atom": 41, "magnetic_order": "ferromagnetic"}, "notes_on_the_results": {"notes": ["Spin–orbit coupling is added to the collinear state by second variation. In r²SCAN the spin moments within atomic spheres are Fe1 3.36, Fe2 3.37, Pt1 0.33, Pt2 0.37 μB. The magnetic atoms are taken to be those of Fe1 and Fe2.", "The spins lie in the plane at right angles to c. Along c they cost 0.60 meV per magnetic atom more, so K = −2.20 MJ/m³, to within about 0.16 from the k-points and how they are summed.", "In meV per magnetic atom, the energy along a less that along c is made of −0.71 from spin–orbit coupling in second variation with smearing, +0.07 from removing the smearing and +0.05 from the dipolar fields between the atoms (without a sample's shape). Half the change in each element's spin–orbit energy is Fe −0.26, Pt −0.62. That splits what two elements cause together equally between them, and would add up to the first part if second order were exact.", "Orbital moments are means over a site's atoms, projected on orthogonalised (Löwdin) atomic orbitals, in second variation, and positive where parallel to the atom's spin.", "As a magnet it has no easy axis, and so no magnetic hardness.", "The dipolar part is summed over the spin density of the run without spin–orbit coupling. It leaves out each atom's field on itself, taking an atom to be all the points that lie nearest to it. With touching spheres as the atoms, it would be +0.04 meV per magnetic atom, in place of +0.05.", "In its projected form, r²SCAN sees the spin density only along the direction that is being tested, so a tilt of the spins away from that direction has no exchange field. Symmetry lets the spins cant when they lie along some of these directions. The projected form leaves out the energy of that canting, which can exceed the whole anisotropy, and reverse its sign.", "The finest k-mesh has 9,450 points. The directions' energies are summed on it by tetrahedra, which have no smearing but converge more slowly with the k-mesh. The density, the spin and orbital moments and the elements' shares have a Gaussian smearing of 0.1 eV. The PAW data and the cutoff, of 627 eV, are the defaults of the DFT code.", "The remaining notes are on the crystal's structure and ground state.", "Another structure of this formula, one from Alexandria in space group I4/mmm, lies 37 meV per atom below the crystal."]}, "run_times": {"this_property": ["r²SCAN single point (9 atoms, 350 k-points, spin-polarised): 1.7 min on 4 vCPUs (Intel Xeon).", "NumPy and SciPy, dipolar sum over the spin density: 14 s on 4 vCPUs (Intel Xeon).", "r²SCAN single point with force-theorem magnetic anisotropy, continued from the converged state, 2 runs (9 atoms, 350 k-points, spin-polarised): 13 min (2,800-point k-mesh for the non-self-consistent bands) and 28 min (9,450-point k-mesh for the non-self-consistent bands) on 4 vCPUs (Intel Xeon).", "Together these used 2.9 vCPU-hours."]}}